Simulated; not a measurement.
{"formula": "LaAlO3", "space_group": "R-3c", "property": "a dopant's or impurity's charge states, levels and formation energy", "of": {"defect": "Pb on La's site"}, "series": ["Guests on La's site in LaAlO3 (R-3c)", "Pb on La's site in different crystals"], "results": {"r²SCAN": {"method": {"name": "r²SCAN supercell at one k-point, searched from several starting structures in PBEsol, corrected for its size, and set against HSE06's band edges, with the energies of the states that are stable or nearly so from a larger supercell of 200 atoms", "program": "VASP 6.6.1 for the supercells and the alignment of the band edges, and our DFT code for the host's permittivities, gap in HSE06 and competing phases, with our own scripts for the search, the relaxations and the size correction", "known_error": "As it's run here, 16 levels of single donors were 0.12 eV from measured ones on average, or 39% of their mean depth. It gave no value for 4 more, which may be the harder ones. The tests of the method as it's run here weren't blind: the calculation, and our rules for which values count, were refined after results on those cases had been seen, though nothing was fitted to them. With earlier builds and no larger supercell, a blind test missed our pass mark on 20 donors, whose depths were 0.15 eV from measured ones on average (75% of the mean depth). Formation energies were checked only for 8 interstitial 3d metals in Si, and were 0.43 eV (16%) from measured ones on average, and mostly too low.", "formation_energies": "They are VASP's, all lowered by 0.05 eV, which is our DFT code's difference from it on single points at a charge of −1, each with its own elements. That is because VASP's PAW files here are lighter."}, "values": {"host_band_gap_in_HSE06_eV": 5.32, "stable_charges": [1, 0, -1], "transition_levels": [{"charges": "+1/0", "above_valence_band_eV": 1.1, "below_conduction_band_eV": 4.22}, {"charges": "0/-1", "above_valence_band_eV": 1.12, "below_conduction_band_eV": 4.2}], "formation_energy_with_fermi_level_at_valence_band_top_eV": {"+1": 0.29, "0": 1.39, "-1": 2.52}, "formation_energy_with_fermi_level_in_mid_gap_eV": -0.14, "growth_for_these_energies": {"favours_the_defect": "most", "chemical_potentials_from_elements_at_0_K_eV": {"Pb": -1.39, "La": -8.14}, "in_equilibrium_with": ["O₂ gas at 1000 K and 1 bar", "solid PbO from the Materials Project", "solid Al₂O₃ from the Materials Project"]}, "unpaired_electrons": {"+1": 0, "0": 1, "-1": 0}, "capture_of_a_carrier": {"charge_before": 0, "captures": "electron", "zero_phonon_line_eV": 4.2, "relaxation_energy_eV": 0.84, "mean_phonon_energy_meV": 56, "huang_rhys_factor": 15.0, "classical_barrier_to_nonradiative_capture_eV": 3.32, "emission_peak_if_radiative_eV": 3.35, "emission_width_at_300_K_eV": 0.58}}, "bader_charges": {"method": "Bader's partition of r²SCAN's density in our DFT code, on VASP's structures and spins, in units of e. They are usually much smaller than formal charges.", "by_the_cell's_charge": {"+1": {"guest": 1.99, "atom_that_it_replaces": 2.15, "nearest_neighbours": [{"element": "O", "count": 5, "mean_charge": -1.43, "in_the_perfect_crystal": -1.58}]}, "0": {"guest": 1.61, "atom_that_it_replaces": 2.15, "nearest_neighbours": [{"element": "O", "count": 12, "mean_charge": -1.54, "in_the_perfect_crystal": -1.58}]}, "−1": {"guest": 1.4, "atom_that_it_replaces": 2.15, "nearest_neighbours": [{"element": "O", "count": 12, "mean_charge": -1.58, "in_the_perfect_crystal": -1.58}]}}}, "second_code": {"method": "Our DFT code repeated the stable states in r²SCAN as single points on VASP's structures and spins, with its own PAW files and its own energies of the elements. It then searched each for a lower electronic state, with the spin free and the atoms held. The structures, the band edges, any change in a larger supercell and any hydrogen-like estimate are taken from the first calculation, so those aren't checked.", "levels_above_valence_band": {"(+1/0)": {"VASP_eV": 1.1, "dft_eV": 1.15, "difference_as_percent_of_the_gap": 1.0}, "(0/−1)": {"VASP_eV": 1.12, "dft_eV": 1.14, "difference_as_percent_of_the_gap": 0.2}}, "formation_energy_from_the_elements_in_mid_gap": {"VASP_eV": 6.64, "dft_eV": 6.6, "difference_as_percent": -0.7}, "search_by_charge": {"+1": "It found no state more than 0.05 eV lower.", "0": "It found no state more than 0.05 eV lower.", "−1": "It found no state more than 0.05 eV lower."}}, "g0w0": {"method": "Our DFT code ran G₀W₀ from r²SCAN, without spin–orbit coupling, on the host's own cell, with a k-mesh of 3×3×3, and on the defect's closed shells, with the supercell's 80 sites and one k-point. A closed shell's quasiparticle gives the level with the atoms held, and our own code corrects that for the cell's size, taking its charge as a point. VASP's energy of the relaxation that follows is added where an electron leaves, and subtracted where one arrives. A level that takes several electrons at once is the mean of its steps. These levels weren't converged in the cell's size or checked against measurements, and a d or f level can depend strongly on the functional from which G₀W₀ starts.", "host's_gap_eV": 5.89, "levels": {"(+1/0)": {"r²SCAN's_level_as_percent_of_HSE06's_gap": 21, "G₀W₀'s_level_above_its_valence_band_eV": 1.07, "as_percent_of_its_gap": 18, "steps": [{"from_charge": 1, "to_charge": 0, "G₀W₀'s_level_with_the_atoms_held_eV": 2.33, "r²SCAN's_relaxation_energy_eV": 1.15, "change_in_a_larger_supercell_eV": -0.11}]}, "(0/−1)": {"r²SCAN's_level_as_percent_of_HSE06's_gap": 21, "G₀W₀'s_level_above_its_valence_band_eV": 0.85, "as_percent_of_its_gap": 15, "steps": [{"from_charge": -1, "to_charge": 0, "G₀W₀'s_level_with_the_atoms_held_eV": 0.27, "r²SCAN's_relaxation_energy_eV": 0.6, "change_in_a_larger_supercell_eV": -0.01}]}}}}, "HSE06": {"method": {"name": "HSE06 supercell at one k-point, with the atoms relaxed from where r²SCAN left them after a search in PBEsol, and corrected for its size, with r²SCAN's changes of energy in a larger supercell of 200 atoms", "program": "Our DFT code, after the semilocal runs in VASP 6.6.1, with our own scripts for the search, the relaxations and the size correction", "known_error": "As it's run here, 19 levels of single donors were 0.10 eV from measured ones on average, or 32% of their mean depth. It gave no value for 1 more, which may be the harder ones. The tests of the method as it's run here weren't blind: the calculation, and our rules for which values count, were refined after results on those cases had been seen, though nothing was fitted to them. With an earlier build of VASP, no larger supercell and the atoms held, a blind test missed our pass mark on 20 donors, whose depths were 0.13 eV from measured ones on average (59% of the mean depth)."}, "values": {"host_band_gap_eV": 5.48, "stable_charges": [1, -1], "transition_levels": [{"charges": "+1/-1", "above_valence_band_eV": 1.1, "below_conduction_band_eV": 4.38}]}}, "DD-RSH-CAM": {"method": {"name": "DD-RSH-CAM supercell at one k-point, with the atoms relaxed from where r²SCAN left them after a search in PBEsol, and corrected for its size, with r²SCAN's changes of energy in a larger supercell of 200 atoms", "program": "Our DFT code, after the semilocal runs in VASP 6.6.1, with our own scripts for the search, the relaxations and the size correction", "known_error": "As it's run here, 20 levels of single donors were 0.15 eV from measured ones on average, or 50% of their mean depth, and mostly too deep. The tests of the method as it's run here weren't blind: the calculation, and our rules for which values count, were refined after results on those cases had been seen, though nothing was fitted to them. With an earlier build of VASP, no larger supercell and the atoms held, a blind test missed our pass mark on 17 donors, whose depths were 0.19 eV from measured ones on average (79% of the mean depth)."}, "values": {"host_band_gap_eV": 6.42, "stable_charges": [1, -1], "transition_levels": [{"charges": "+1/-1", "above_valence_band_eV": 1.78, "below_conduction_band_eV": 4.64}]}}}, "formation_energy_from_the_elements_in_mid_gap": {"about": "The guest comes from its element at 0 K, and any atom that it replaces returns to its own, so no compound limits their chemical potentials. The Fermi level is in the middle of HSE06's gap, and each method has its own lowest charge there. The elements have r²SCAN's structures and magnetic orders in each method, but for weak moments and moves worth under 0.05 eV, and any change that r²SCAN found in a larger supercell is added in each. Unless it's noted otherwise, the r²SCAN and rev-vdW-DF2 values are VASP's, shifted by our DFT code's difference from it on single points in r²SCAN. The HSE06 value comes from the same code and supercells as its levels, with no dispersion forces. The rev-vdW-DF2 value comes from single points in VASP on r²SCAN's structures and spins, at each charge within 0.5 eV of the lowest in r²SCAN. HSE06's and rev-vdW-DF2's formation energies haven't been checked against measurements. HSE06's value rests on elemental La, and a hybrid is poorly suited to a metal with partly filled d bands.", "r²SCAN": {"program": "VASP, shifted towards our DFT code", "charge": -1, "energy_eV": 6.6}, "HSE06": {"program": "our DFT code", "charge": -1, "energy_eV": 6.68, "by_charge_with_fermi_level_at_valence_band_top_eV": {"+1": 7.21, "−1": 9.42}}, "rev-vdW-DF2": {"program": "VASP, shifted towards our DFT code", "charge": -1, "energy_eV": 6.19}, "agreement": {"on_the_sign": "they agree", "spread_eV": 0.49, "spread_as_percent_of_the_mean_size": 8}}, "explaining_quantities": {"about": "These are for the first supercell, and the charges that came out stable, except those whose energy is only an estimate. Each functional relaxes from the last one's structure, and stops once it's predicted to gain under 8 meV more (16 in r²SCAN, after its first step), so distances may be a few hundredths of an Å off its own minimum, or still the last one's. One k-point can split bonds that should be equal, by as much as 6% for a soft centre in a narrow gap, and so a splitting of that size doesn't show a real distortion. A guest's move off its site may be false too. Orbitals are Kohn–Sham ones at the supercell's one k-point, which misses the band edges, and count from that functional's own valence-band top with no correction for the cell's charge, so they aren't transition levels. The nearest atoms needn't all be bonded.", "host_band_edges_on_r²SCAN's_structure_with_the_mean_potentials_aligned": {"r²SCAN": {"valence_band_top_eV": 0.0, "conduction_band_bottom_eV": 4.39}, "HSE06": {"valence_band_top_eV": -0.78, "conduction_band_bottom_eV": 4.54}}, "host_static_permittivity_in_r²SCAN_principal_values": [26.1, 26.1, 29.2], "r²SCAN": {"moments_and_shares": "within VASP's atomic spheres", "nearest_atoms_of_the_replaced_atom_Å": {"O": [2.52, 2.52, 2.52, 2.68, 2.68, 2.68, 2.68, 2.68, 2.68, 2.84, 2.85, 2.85]}, "by_charge": {"+1": {"nearest_atoms_Å": {"O": [2.25, 2.25, 2.26, 2.26, 2.74, 2.8, 2.8, 2.82, 2.83, 2.85, 2.89, 2.99]}, "guest_off_its_site_Å": 0.06, "largest_move_of_a_host_atom_Å": 0.48, "the_cell's_moment_μB": 0, "highest_filled_orbital": {"eV": -0.13, "percent_on_the_guest": 0}, "lowest_empty_orbital": {"eV": 1.02, "percent_on_the_guest": 33}}, "0": {"nearest_atoms_Å": {"O": [2.45, 2.47, 2.5, 2.56, 2.62, 2.63, 2.81, 2.84, 2.84, 2.87, 2.91, 2.92]}, "guest_off_its_site_Å": 0.07, "largest_move_of_a_host_atom_Å": 0.23, "the_cell's_moment_μB": 1, "moment_on_the_guest_μB": 0.2, "highest_filled_orbital": {"eV": 0.11}, "lowest_empty_orbital": {"eV": 0.56, "percent_on_the_guest": 26}}, "-1": {"nearest_atoms_Å": {"O": [2.6, 2.61, 2.61, 2.72, 2.73, 2.73, 2.74, 2.75, 2.76, 2.86, 2.86, 2.89]}, "guest_off_its_site_Å": 0.02, "largest_move_of_a_host_atom_Å": 0.09, "the_cell's_moment_μB": 0, "highest_filled_orbital": {"eV": 0.13, "percent_on_the_guest": 21}, "lowest_empty_orbital": {"eV": 4.8, "percent_on_the_guest": 1}}}}, "HSE06": {"moments_and_shares": "Hirshfeld's and Voronoi's, in our DFT code", "nearest_atoms_of_the_replaced_atom_Å": {"O": [2.49, 2.49, 2.5, 2.68, 2.68, 2.69, 2.69, 2.69, 2.69, 2.86, 2.88, 2.88]}, "by_charge": {"+1": {"nearest_atoms_Å": {"O": [2.18, 2.19, 2.19, 2.19, 2.81, 2.82, 2.82, 2.84, 2.85, 2.87, 2.92, 2.96]}, "guest_off_its_site_Å": 0.05, "largest_move_of_a_host_atom_Å": 0.54, "the_cell's_moment_μB": 0, "highest_filled_orbital": {"eV": -0.13, "percent_on_the_guest": 0}, "lowest_empty_orbital": {"eV": 2.52, "percent_on_the_guest": 31}}, "-1": {"nearest_atoms_Å": {"O": [2.58, 2.59, 2.59, 2.73, 2.73, 2.74, 2.74, 2.76, 2.77, 2.88, 2.89, 2.91]}, "guest_off_its_site_Å": 0.02, "largest_move_of_a_host_atom_Å": 0.09, "the_cell's_moment_μB": 0, "highest_filled_orbital": {"eV": 0.35, "percent_on_the_guest": 21}, "lowest_empty_orbital": {"eV": 6.0, "percent_on_the_guest": 1}}}}, "DD-RSH-CAM": {"moments_and_shares": "Hirshfeld's and Voronoi's, in our DFT code", "nearest_atoms_of_the_replaced_atom_Å": {"O": [2.5, 2.51, 2.51, 2.68, 2.68, 2.68, 2.69, 2.69, 2.69, 2.86, 2.86, 2.87]}, "by_charge": {"+1": {"nearest_atoms_Å": {"O": [2.16, 2.16, 2.17, 2.17, 2.81, 2.82, 2.82, 2.85, 2.85, 2.86, 2.92, 2.97]}, "guest_off_its_site_Å": 0.04, "largest_move_of_a_host_atom_Å": 0.56, "the_cell's_moment_μB": 0, "highest_filled_orbital": {"eV": -0.14, "percent_on_the_guest": 0}, "lowest_empty_orbital": {"eV": 3.83, "percent_on_the_guest": 33}}, "-1": {"nearest_atoms_Å": {"O": [2.59, 2.6, 2.6, 2.73, 2.73, 2.74, 2.74, 2.76, 2.77, 2.88, 2.88, 2.9]}, "guest_off_its_site_Å": 0.02, "largest_move_of_a_host_atom_Å": 0.09, "the_cell's_moment_μB": 0, "highest_filled_orbital": {"eV": 0.51, "percent_on_the_guest": 25}, "lowest_empty_orbital": {"eV": 7.03, "percent_on_the_guest": 1}}}}}, "structure": {"host": {"relaxed_in": "r²SCAN", "relaxed_by": "our DFT code", "cell": {"a": 5.369, "c": 13.111}, "sites": [["La", "6a", 0, 0, 0.25], ["Al", "6b", 0, 0, 0], ["O", "18e", 0.47, 0, 0.25]], "starting_structure": "a measured one from the Crystallography Open Database"}, "defect_in_r²SCAN": {"supercell_vectors_Å": [[-5.369, 3.1, 8.74], [-5.369, -3.1, -8.74], [0.0, -6.199, 8.74]], "the_16_nearest_atoms_from_the_guest_by_charge_Å": {"+1": [["O", 1.16, 0.68, 1.8], ["O", 1.16, -0.65, -1.82], ["O", -1.04, -2.0, -0.08], ["O", -1.04, 2.01, 0.05], ["O", -2.74, 0.0, 0.01], ["O", -1.47, -0.61, -2.3], ["O", -1.46, 0.65, 2.3], ["O", 1.58, -2.32, 0.21], ["O", -0.01, -1.64, 2.31], ["O", 1.59, 2.35, -0.24], ["O", -0.01, 1.68, -2.36], ["O", 2.99, 0.01, 0.0], ["Al", -2.65, -1.5, -1.1], ["Al", -2.65, 1.52, 1.09], ["Al", 0.03, -0.03, 3.27], ["Al", 0.08, -3.07, 1.12]], "0": [["O", -1.21, 2.13, 0.02], ["O", 0.09, -1.37, 2.05], ["O", 2.5, 0.0, 0.12], ["O", -1.39, -0.54, -2.09], ["O", 1.3, -0.79, -2.13], ["O", -1.27, -2.3, -0.06], ["O", -2.8, -0.05, 0.19], ["O", 0.17, 1.7, -2.27], ["O", 1.29, 1.06, 2.3], ["O", 1.43, -2.48, -0.02], ["O", -1.45, 0.84, 2.38], ["O", 1.48, 2.51, -0.03], ["Al", 0.01, 0.06, -3.24], ["Al", -2.68, -1.5, -1.05], ["Al", 0.01, -3.05, 1.11], ["Al", 2.68, -1.5, -1.06]], "-1": [["O", -1.3, -2.25, 0.0], ["O", 2.61, 0.01, 0.0], ["O", -1.3, 2.27, -0.01], ["O", 0.16, -1.57, 2.22], ["O", -1.44, -0.65, -2.23], ["O", -1.43, 0.68, 2.23], ["O", 1.3, -0.9, -2.23], ["O", 1.3, 0.94, 2.23], ["O", 0.16, 1.6, -2.24], ["O", 1.44, -2.47, -0.01], ["O", -2.86, 0.01, 0.0], ["O", 1.44, 2.5, 0.0], ["Al", 0.0, -3.08, 1.09], ["Al", 0.01, 0.01, 3.27], ["Al", -2.67, -1.54, -1.09], ["Al", 0.01, 0.01, -3.28]]}}}, "notes": {"on all the methods": ["Charges from +1 to −1 were calculated, in a supercell of 80 atoms whose images lie 10.7 Å apart. There, at one mean-value k-point, away from Γ, VASP relaxed 37 defect structures with PBEsol, and then, with r²SCAN, the best at each charge that the defect held. A relaxation stops, often at its first step in the second functional, once it is predicted to gain under 4 meV more in the first or 8 meV in the second (16 after its first step), and that gain is counted. One that runs out of steps may have up to 50 meV left. The size correction (after Kumagai and Oba) uses a static permittivity of 26 to 29 by axis. Of the structures in PBEsol, 20 began from random distortions, at charges of +1, 0 and −1. Where PBEsol left other forms near the best there, the lowest few were relaxed in r²SCAN too. Last, one in PBEsol began from the best structure of a nearby charge. That stage, with its finds carried to nearby charges, lowered the first supercell's own state by 0.05 eV at +1. Since the first supercell's size can decide between close structures, four more of them, at charges of +1, 0 and −1, were relaxed in r²SCAN in a larger one too. No clearly lower state came of that.", "Spin–orbit coupling is left out, and could move a level in the 6p shell of Pb by half an eV or more, though hardly one in its 6s shell. Much of the conduction-band bottom lies on La, whose 4f levels r²SCAN misplaces, so the defect's levels are less sure than usual.", "Only the nearest neighbours are listed, so longer bonds may be left out.", "Every value leaves out spin–orbit coupling, which in r²SCAN hardly changes the host's gap.", "The host was relaxed with its symmetry kept. On a coarser k-mesh that both codes took, VASP's gap with the supercell's PAW files differs from our DFT code's in HSE06 by +0.005 eV (+0.1%), and in DD-RSH-CAM by +0.012 eV (+0.2%).", "DD-RSH-CAM's share of exact exchange comes from the electronic permittivity in r²SCAN, and wasn't made self-consistent. Fitted to the screening in the random-phase approximation on r²SCAN's bands, its inverse range is 1.53 Å⁻¹.", "The search can still miss a lower structure. In 91 settled defects of a random sample, twelve further random starting structures at each charge that they held lowered the least energy at some Fermi level by over 0.1 eV in 11, in r²SCAN's first supercell. The median of those falls was 0.4 eV (17% of the gap), and the largest 1.9 eV. Counting unstable charges too, 27 of 424 states fell by over 0.1 eV. This record's values include no such further random structures.", "At a charge of +1, the stage with random starts replaced the search's earlier state, for a gain of under 0.5 eV. That earlier state may not have gone on to any larger supercell or hybrid, where it could be the lower. ", "To scale any error here, 0.1 eV is 1.9% of this crystal's gap in HSE06. The tests and other runs of ours that the methods' notes cite mostly used earlier builds of the programs."], "on r²SCAN": ["Aligned by the mean electrostatic potential, HSE06's valence-band top lies 0.78 eV below r²SCAN's, and its conduction-band bottom 0.14 eV above r²SCAN's, whose gap is 4.39 eV with the supercell's settings. Unless it is said below, a deep level stays put while those edges move, so its depth changes by that edge's shift.", "With r²SCAN, VASP also relaxed the states that are stable or nearly so in a larger supercell, of 200 atoms whose images lie 14.2 Å apart, and corrected them likewise. That changed their energies by +0.13 eV at +1, +0.01 eV at 0, +0.03 eV at 0 with the hole trapped and 0.00 eV at −1. The results include those changes, while the structures and the relaxation that follows a capture are the first cell's. Any other charge takes the change of the nearest one that was repeated without a trapped carrier. Counting from the valence-band top, the first cell alone gave (+1/−1) at 1.17 eV. A still larger cell might move (+1/0) by up to as much again, either way.", "At a charge of +1, it has 10 O at 2.25 to 2.85 Å, where La had 12 O at 2.52 to 2.85 Å (of which 2 O are now 2.89 to 2.99 Å away). At a charge of 0, with one unpaired electron and 65% of the atoms' spin on one Pb and three O, it has 12 O at 2.45 to 2.92 Å, where La had 12 O at 2.52 to 2.85 Å. At a charge of −1, it has 12 O at 2.60 to 2.89 Å, where La had 12 O at 2.52 to 2.85 Å.", "At a charge of 0 the defect can capture an electron from the conduction-band bottom, which frees 4.20 eV. The atoms then move, by 3.9 amu^½ Å in mass-weighted distance, and give 0.84 eV to phonons, so the emission peaks at 3.35 eV. Of that relaxation, 0.38 eV is the correction for the cell's size, mostly for the ions' polarisation beyond it. The motion and its forces are only those within the cell. By the forces that set off that motion, the phonons' mean energy is 56 meV, and so the Huang–Rhys factor is 15. That makes the band 0.51 eV wide at half its height in the cold, and 0.58 eV at 300 K. The two states' parabolas cross 3.3 eV up, which is the classical barrier to capture without light. Any error in HSE06's gap passes into these energies. Stiff modes rule the phonons' mean energy, so the Huang–Rhys factor is a lower bound. In our tests of an earlier version of this method in GaN, emission peaks were 0.15 to 0.9 eV too low, or 4 to 26% of its gap.", "O₂ is taken as no richer than at 1000 K and 1 bar, and all else is at 0 K. With the Fermi level less than 2.80 eV below the conduction-band bottom its energy is below zero, so it would form until it had pushed the Fermi level back.", "The charge 0 is stable by only 0.01 eV, which is within this method's error, so it may not be stable at all. HSE06 often makes so wide a gap too narrow, by a few tenths of an eV or, in the widest, by over 2 eV, so levels may lie further from one edge or both than is given, and one just inside the true gap may be missed. The edges' error also passes into the formation energies of charged states, and of those with a shallow or localised carrier.", "The chemical potentials rest on energies at 0 K in r²SCAN, by our DFT code, of the elements, the host and any competing phases, each relaxed within its symmetry and searched for lower magnetic states in small cells. Those phases were picked from lists of known and predicted crystals by earlier calculations and learned potentials' estimates, so one may have been missed. Unmeasured cells that seem to be only the host with a little of the guest weren't counted."], "on HSE06": ["Our DFT code then relaxed the perfect cell and four of the defect's structures in HSE06, on the same lattice. The perfect cell's atoms moved by up to 0.03 Å, which gained 0.03 eV, and the defect's structures were given the same moves beforehand. The valence-band top and the gap of 5.48 eV are HSE06's by our DFT code for the crystal's own cell, whose atoms were relaxed likewise, but on a k-mesh and with its symmetry kept. That widened the gap by 0.16 eV.", "At each structure's end our DFT code searched for a lower electronic state, with the net spin free. The atoms were held in that search, so it can miss a state that is lower only once they have moved. For the states that count it found none more than 0.03 eV lower.", "With r²SCAN, VASP also relaxed the states that are stable or nearly so in a larger supercell, of 200 atoms whose images lie 14.2 Å apart, and corrected them likewise. That changed their energies by +0.13 eV at +1, +0.01 eV at 0 and 0.00 eV at −1. HSE06 wasn't run in that cell, and its energies at those charges are given the same changes. A still larger cell might move a level by up to as much again, either way. Any other charge takes the change of the nearest one that was repeated without a trapped carrier. Where its own hole is spread and not trapped, that state takes the change of the one without it.", "As the Fermi level rises through the gap, the defect's charge goes from +1 to −1. (+1/−1) lies 1.10 eV above the valence-band top and 4.38 eV below the conduction-band bottom. It takes more than one electron at once (negative U), and there the charge 0 lies 0.11 eV higher.", "Counting from the valence-band top, the study from r²SCAN's energies, in HSE06's gap of 5.32 eV on r²SCAN's structure, has (+1/0) at 1.10 eV; (0/−1) at 1.12 eV.", "At a charge of +1, it has 10 O at 2.18 to 2.87 Å, where La had 12 O at 2.49 to 2.87 Å (of which 2 O are now 2.92 to 2.96 Å away). At a charge of −1, it has 12 O at 2.58 to 2.91 Å, where La had 12 O at 2.49 to 2.87 Å.", "The defect's own relaxation in HSE06 gained 0.07 eV at +1, 0.02 eV at 0 and 0.00 eV at −1.", "The following capture's numbers are only for information, and aren't settled, since one of its two states isn't counted as stable. At a charge of +1 the defect can capture an electron from the conduction-band bottom, which frees 4.26 eV. Of that relaxation, 0.40 eV is the correction for the cell's size, mostly for the ions' polarisation beyond it. The motion and its forces are only those within the cell. By the forces that set off that motion, the phonons' mean energy is 62 meV, and so the Huang–Rhys factor is 24. That makes the band 0.71 eV wide at half its height in the cold, and 0.78 eV at 300 K. The two states' parabolas cross 1.3 eV up, which is the classical barrier to capture without light. Any error in HSE06's gap passes into these energies. This capture is at the level (+1/0), 1.21 eV above the valence-band top and 4.26 eV below the conduction-band bottom. That isn't among the levels above, since the state at a charge of 0 misses being stable by 0.11 eV where it comes nearest. In that state, with one unpaired electron and 78% of the atoms' spin on one Pb and three O, it has 12 O at 2.37 to 2.94 Å, where La had 12 O at 2.49 to 2.87 Å.", "HSE06 often makes so wide a gap too narrow, by a few tenths of an eV or, in the widest, by over 2 eV, so levels may lie further from one edge or both than is given, and one just inside the true gap may be missed."], "on DD-RSH-CAM": ["Our DFT code then relaxed the perfect cell and four of the defect's structures in DD-RSH-CAM, on the same lattice. The perfect cell's atoms moved by up to 0.02 Å, which gained 0.02 eV, and the defect's structures were given the same moves beforehand. The valence-band top and the gap of 6.42 eV are DD-RSH-CAM's by our DFT code for the crystal's own cell, whose atoms were relaxed likewise, but on a k-mesh and with its symmetry kept. That widened the gap by 0.10 eV. DD-RSH-CAM's share of exact exchange falls from 100% at short range to 23% at long range, which is the inverse of the crystal's electronic permittivity, and is half way between at 0.3 Å.", "At each structure's end our DFT code searched for a lower electronic state, with the net spin free. The atoms were held in that search, so it can miss a state that is lower only once they have moved. For the states that count it found none more than 0.03 eV lower.", "With r²SCAN, VASP also relaxed the states that are stable or nearly so in a larger supercell, of 200 atoms whose images lie 14.2 Å apart, and corrected them likewise. That changed their energies by +0.13 eV at +1, +0.01 eV at 0 and 0.00 eV at −1. DD-RSH-CAM wasn't run in that cell, and its energies at those charges are given the same changes. A still larger cell might move a level by up to as much again, either way. Any other charge takes the change of the nearest one that was repeated without a trapped carrier. Where its own hole is spread and not trapped, that state takes the change of the one without it.", "As the Fermi level rises through the gap, the defect's charge goes from +1 to −1. (+1/−1) lies 1.78 eV above the valence-band top and 4.64 eV below the conduction-band bottom. It takes more than one electron at once (negative U), and there the charge 0 lies 0.14 eV higher.", "Counting from the valence-band top, the study from r²SCAN's energies, in HSE06's gap of 5.3 eV, has (+1/0) at 1.10 eV; (0/−1) at 1.12 eV. That puts (+1/0) 4.22 eV and (0/−1) 4.20 eV below HSE06's conduction-band bottom.", "At a charge of +1, it has 10 O at 2.16 to 2.86 Å, where La had 12 O at 2.51 to 2.86 Å (of which 2 O are now 2.92 to 2.97 Å away). At a charge of −1, it has 12 O at 2.59 to 2.90 Å, where La had 12 O at 2.51 to 2.86 Å.", "The defect's own relaxation in DD-RSH-CAM gained 0.13 eV at +1, 0.02 eV at 0 and 0.01 eV at −1.", "The following capture's numbers are only for information, and aren't settled, since one of its two states isn't counted as stable. At a charge of +1 the defect can capture an electron from the conduction-band bottom, which frees 4.50 eV. Of that relaxation, 0.41 eV is the correction for the cell's size, mostly for the ions' polarisation beyond it. The motion and its forces are only those within the cell. By the forces that set off that motion, the phonons' mean energy is 63 meV, and so the Huang–Rhys factor is 27. That makes the band 0.77 eV wide at half its height in the cold, and 0.84 eV at 300 K. The two states' parabolas cross 1.2 eV up, which is the classical barrier to capture without light. Any error in DD-RSH-CAM's gap passes into these energies. This capture is at the level (+1/0), 1.91 eV above the valence-band top and 4.50 eV below the conduction-band bottom. That isn't among the levels above, since the state at a charge of 0 misses being stable by 0.14 eV where it comes nearest. In that state, with one unpaired electron and 83% of the atoms' spin on one Pb and three O, it has 12 O at 2.36 to 2.95 Å, where La had 12 O at 2.51 to 2.86 Å.", "In our tests on oxides of Zn, Cd or main-group metals, DD-RSH-CAM's gap was usually wider than the measured one, in nine of them by 0.7 eV on average. So this gap may be too wide, and levels may lie nearer one edge or both than is given."]}, "run_times": ["HSE06 single point, with a search for lower states, in our DFT code, 2 runs (80 atoms): 240 to 681 s each on 8 vCPUs (AMD EPYC, Intel Xeon).", "HSE06 relaxation, with a search for lower states, in our DFT code, 5 runs (80 atoms): 300 to 2,324 s each on 8 vCPUs (AMD EPYC, Intel Xeon).", "HSE06 band edges of the host in our DFT code (10 atoms): 9 s on 16 vCPUs (AMD EPYC).", "HSE06 relaxation of the host's own cell in our DFT code (10 atoms): 35 s on 8 vCPUs (Intel Xeon).", "HSE06 band edges of the host in our DFT code (10 atoms): 36 s on 8 vCPUs (Intel Xeon).", "DD-RSH-CAM single point, with a search for lower states, in our DFT code, 2 runs (80 atoms): 349 to 421 s each on 8 vCPUs (AMD EPYC).", "DD-RSH-CAM relaxation, with a search for lower states, in our DFT code, 5 runs (80 atoms): 354 to 4,080 s each on 8 vCPUs (AMD EPYC, Intel Xeon).", "DD-RSH-CAM band edges of the host in our DFT code (10 atoms): 19 s on 16 vCPUs (AMD EPYC).", "DD-RSH-CAM relaxation of the host's own cell in our DFT code (10 atoms): 54 s on 8 vCPUs (Intel Xeon).", "DD-RSH-CAM band edges of the host in our DFT code (10 atoms): 38 s on 8 vCPUs (AMD EPYC).", "HSE06 single point of a reference in our DFT code, 2 runs (1 to 4 atoms): 18 to 67 s each on 8 vCPUs (AMD EPYC).", "r²SCAN single point, with a search for lower states, in our DFT code, 4 runs (80 atoms): 42 to 374 s each on 8 vCPUs (AMD EPYC, Intel Xeon).", "r²SCAN single point of a reference in our DFT code, 2 runs (1 to 4 atoms): 4 to 5 s each on 8 vCPUs (AMD EPYC).", "G₀W₀ of the host in our DFT code (10 atoms): 23 s on 16 vCPUs (Intel Xeon).", "G₀W₀ of a doped supercell in our DFT code, 2 runs (80 atoms): 71 to 174 s each on 16 vCPUs (AMD EPYC)."]}